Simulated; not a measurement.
{"formula": "BaAgF6", "space_group": "P-1", "property": "vacancy", "of": {"defect": "Ba vacancy", "charge": 0}, "method": {"name": "r²SCAN supercell, relaxed in a fixed cell", "program": "dft", "known_error": "In 25 pure metals the vacancy's energy was 0.3 eV from the measured one on average and up to 1.1 eV off, and five vacancies other than O's in compounds with a gap were 0.2 to 1.1 eV too low; no alloy or metallic compound was checked, and of magnetic compounds only two oxides, whose O vacancies were 0.3 and 0.9 eV too high."}, "notes": ["It is in an antiferromagnetic supercell of 64 atoms that repeats every 10.0 Å.", "In the compound the chemical potential of Ba is at most its element's, and wherever it is lower, the vacancy costs less by as much.", "Only the neutral defect was calculated, though in a crystal with a gap a charged one may cost less.", "The remaining notes are on the crystal's structure and ground state.", "r²SCAN can choose the wrong magnetic order, or give one to a crystal that really has none."], "caution": "Some of these results are doubtful; see the notes after them.", "values": {"formation_energy_with_its_atom_put_in_its_element_eV": 13.39, "the_same_with_no_atom_moved_eV": 14.39, "element_as": "bcc Ba (space group Im-3m)", "change_of_net_moment_muB": 0.0}, "structure": {"cell": {"a": 4.714, "b": 4.982, "c": 5.074, "alpha": 96.58, "beta": 98.62, "gamma": 98.28}, "sites": [["Ag", "1a", 0, 0, 0], ["Ba", "1h", 0.5, 0.5, 0.5], ["F", "2i", 0.067, 0.7573, 0.6559], ["F", "2i", 0.2308, 0.3328, 0.9407], ["F", "2i", 0.3413, 0.9388, 0.2304]], "relaxed_in": "r²SCAN", "starting_structure": "a calculated one from the Open Quantum Materials Database"}, "ground_state": {"method": "r²SCAN", "program": "dft", "energy_above_hull_meV_per_atom": 0, "magnetic_order": "antiferromagnetic"}, "notes_on_the_results": {"notes": ["Those differ slightly, which adds to the error of any difference between the runs, and can by itself fail a check.", "Relaxing moves the nearest atoms: 12 F by 0.08 Å outwards on average.", "The crystal's gap in r²SCAN is 0.72 eV, and the vacancy leaves 8.0 empty states in it, about 0.4 eV above the valence band.", "Many real oxides, nitrides and halides trap a hole on one or two anions beside a cation's vacancy, and a functional without exact exchange tends to spread it. So such a vacancy's empty levels may lie much deeper in the gap, and nothing here shows that it is a shallow acceptor.", "One Ba lies 7.3 Å away, about as far as the supercell reaches, yet its bond to one F, which is 5.4 Å from the defect, goes from 2.84 to 2.69 Å. So the distortion may be that of the defect and its copies together, and a lone one's may differ. A learned potential (PET-OMat) gave DFT its first guess, and found no other low minimum by pushing the atoms around this vacancy. Four further starting structures for DFT had a new bond between two of the vacancy's anions. One of those gave the lowest form, though those anions moved apart again. Also relaxed: the same site from a starting structure with bonded anions, 0.07 eV higher (its largest move is F's 0.24 Å); the same site from its first guess, 0.16 eV higher (its largest move is F's 0.23 Å).", "The remaining notes are on the crystal's structure and ground state.", "Without a U, the gap in r²SCAN of a compound with moments on an open d shell can be several times too narrow."]}, "run_times": {"this_property": ["The learned potential PET-OMat, relaxations of a supercell with a vacancy (63 atoms, 1 defect position): 79 s on 16 vCPUs (AMD EPYC).", "r²SCAN relaxation in a fixed cell, 6 runs (12 k-points, spin-polarised): from 2.2 min (64 atoms, 10 steps) to 8.7 min (63 atoms, 14 steps) on 16 vCPUs, summing to 23 min.", "r²SCAN single point, 11 runs (spin-polarised): from 19 s (16 atoms, 192 k-points) to 2.5 min (63 atoms, 12 k-points) on 16 vCPUs, summing to 14 min.", "r²SCAN single point, 3 runs (63 atoms, 12 k-points, spin-polarised): 2.6 to 4.2 min each on 16 vCPUs (Intel Xeon), summing to 9.7 min.", "Together these used 13 vCPU-hours.", "Its runs, timed or not, include those on the perfect crystal, but not any shared ones behind its element's energy."]}}